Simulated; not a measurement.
{"formula": "Ti6In2N", "space_group": "P4/mmm", "property": "magnetic moments under pressure", "method": {"name": "r²SCAN, from cells of slightly less and more volume with the shape and atoms relaxed, at 0 K", "program": "dft", "known_error": "In our tests of r²SCAN on three strongly magnetic metals, the net moment's fall with pressure was within 12% of the measured one in two of them, but three times too small in YFe₂, and in 29 crystals whose d ln m/d ln V was 1 or more, another meta-GGA found no magnetic order in half, and typically differed by a factor of two in the rest."}, "notes": ["The remaining notes are on the crystal's structure and ground state.", "r²SCAN can give a metal moments that are too large, or that the real one lacks, and can choose the wrong order."], "caution": "Some of these results are doubtful; see the notes after them.", "structure": {"cell": {"a": 4.149, "c": 8.557}, "sites": [["Ti", "2e", 0, 0.5, 0.5], ["Ti", "2f", 0, 0.5, 0], ["Ti", "2g", 0, 0, 0.2482], ["In", "2h", 0.5, 0.5, 0.2515], ["N", "1a", 0, 0, 0]], "relaxed_in": "r²SCAN", "starting_structure": "a calculated one, made by putting other elements into a structure from the Materials Project or the Crystallography Open Database and relaxing it with the learned potential PET-OMat"}, "values": {"log_moment_slope_with_log_volume": 3.07, "hydrostatic_bulk_modulus_GPa": 118}, "ground_state": {"method": "r²SCAN", "program": "dft", "energy_above_hull_meV_per_atom": 34, "magnetic_order": "ferromagnetic", "kind_of_order_is_decided_in_this_method": false}, "notes_on_the_results": {"notes": ["With 2% less and more volume (steps of 0.02 in ln V), and the shape and atoms relaxed, in the same magnetic order, the pressure changes by +2.47 and −2.26 GPa, which is a bulk modulus of 118 GPa. Each 1% of volume changes a by 0.23% and c by 0.53%.", "The integral of the spin density's size, which is 0.56 μB per atom, changes by −5.05% when squeezed and by +7.21% when stretched, so d ln m/d ln V is 3.07. The net moment changes by −0.231 and +0.328 μB per formula unit.", "Its elastic constants didn't settle whether the structure is mechanically stable, and these results are for it with its symmetry kept.", "The remaining notes are on the crystal's structure and ground state.", "The crystal lies 34 meV per atom above another structure of this formula, one built by analogy with a form of Ti₆In₂O, in space group P-3m1.", "The magnetic order is undecided, since the lowest states are too close to rank with confidence."]}, "run_times": {"this_property": ["r²SCAN relaxation in a fixed cell, 7 runs (9 atoms, 576 k-points, spin-polarised): from 18 s (1 step) to 51 s (3 steps) on 16 vCPUs, summing to 3.3 min."]}}